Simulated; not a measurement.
{"step": "Ta(CH3O)5(NH)* → Ta(CH3OH)(CH3O)4N*", "face": "ε-TaN(10-11)", "about": "Part of a network of reactions for the thermal atomic layer deposition of TaN on itself. The slab was cut from the crystal at rev-vdW-DF2's lattice (a = 5.210, c = 2.913 Å), and is 9.2 Å thick, with its lowest 58% of atoms held and N outermost. In rev-vdW-DF2 it had the lowest surface energy of 12 endings with the film's own formula, of 4 low-index faces that aren't polar, each in its smallest cell. In rev-vdW-DF2's tests of this slab with Cl, CO and an adatom, a finer k-mesh than the energies' moved an energy of adsorption by up to 0.02 eV (0.7%), a wider cell (where the site was the same) by 0.006 eV (0.3%), and more held layers by 0.03 eV (1.1%), where the percentages are of those energies' mean size. Vibrations are taken on a rigid slab, so by the reduced mass the stretch of a bond to one of its N, other than H's, can be a quarter or more too low. The film is taken to be this form of the crystal, though it may grow in another, or be amorphous.", "method": "Plane-wave PAW DFT in our DFT code. rev-vdW-DF2 made the structures and vibrations, from starts that learned potentials proposed, and r²SCAN+rVV10, optB88-vdW and RPBE are single points on those structures. optB88-vdW is close kin to rev-vdW-DF2, so their agreement shows little, and RPBE has no dispersion, so it binds large fragments too weakly. A star marks what is adsorbed. Each fragment is alone in its cell on a clean face, where a film that grows is crowded and rough. Energies are electronic, with no zero-point energy unless they say so. The slab is Ta84N84, with its lowest 98 atoms held, in a cell of 1.96 nm² by 27.5 Å, with a dipole correction. Its k-mesh is 2×2 shifted for structures and 2×2 shifted for energies, which are extrapolated from a Gaussian smearing of 0.2 eV. Each energy had a search for lower electronic states. rev-vdW-DF2's also tested for a magnet, and the other methods have spin only where it found one. Wavenumbers are with the slab held still, so by the reduced mass the stretch of a bond to one of its atoms is too low, by up to about half where that atom is much the lighter. Reactants and products are each at their lowest found, and apart, from runs that aren't among those timed here. Atoms count as bonded within 1.22 times the sum of their covalent radii plus 0.1 Å, and hollows of different stacking aren't told apart.", "search": "The learned potential PET-MAD began 36 scans and 80 guesses with the bonds half made, and refined the lowest, which it also tried at 24 other places. Another learned potential climbed from 32 copies of the lowest tops. DFT tried 2 of the lowest paths, and a lower one may exist. Moves between sites and conformers are taken to be faster than the step. One calculator jumped between all these structures, which is the likely cause of any warning on its trajectory's energy.", "known_errors": ["Against 15 barriers of small molecules on Ru, Rh, Ir and NiAl, derived from measurements (three are those of functionals that match molecular beams, one of them RPBE), the mean absolute error was 0.41 eV (46% of the mean size) in rev-vdW-DF2, 0.50 (55%) in r²SCAN+rVV10, 0.35 (39%) in optB88-vdW and 0.16 (18%) in RPBE. On average rev-vdW-DF2 put the 7 from the gas 0.56 eV (77%) too low, the 5 splittings on the surface 0.29 eV (31%) too low and the 3 recombinations 0.28 eV (22%) too high. In rev-vdW-DF2, 29 differences between them of over 0.2 eV (0.87 on average) were 58% off, and 86% had the right sign. So rev-vdW-DF2 missed our pass mark (0.2 eV and 25%, with differences under 50% off and 85% right in sign). RPBE met it. Trends between faces are barely tested. No measured case had a halogen, a precursor or a large ligand, or was on Mo or a silicide.", "In all 26 whole reactions that were checked against tabulated enthalpies (of metal halides, carbonyls and RuO₄), all four methods put the way from the gaseous precursor to the film too far uphill, by a mean 1.6 to 1.9 eV a molecule (47% to 57% of the mean size). Their spread doesn't show this error, and how it's shared among the steps is unknown.", "A random 162 steps were searched again on PET-MAD alone, about three times as hard and from another seed. In rev-vdW-DF2 its top was over 0.1 eV lower (about 14% of a typical barrier) in 24, and that much higher in 11. Only 10 of the lower ones were converged saddles that lead to the products, and those were at most 0.5 eV lower.", "As a test of the program alone, VASP made r²SCAN+rVV10 single points on the same structures for 1099 steps of smaller fragments without spin. Its barriers differed from our DFT code's by a mean 0.004 eV (0.6% of their mean size), and by at most 0.03."], "outcome": "The top is a saddle that was converged on DFT's forces, with a negative curvature along its mode. DFT relaxations from its two sides gave the structures before and after it. Those could stop at 0.05 eV/Å, so either may be a shelf and no true minimum.", "top_above_the_reactants_eV": {"rev-vdW-DF2": 1.14, "r²SCAN+rVV10": 1.22, "optB88-vdW": 1.19, "RPBE": 1.1, "range": "0.12 eV, 10% of their mean size (0.08 eV without RPBE)"}, "reaction_energy_eV": {"rev-vdW-DF2": 0.64, "r²SCAN+rVV10": 0.65, "optB88-vdW": 0.68, "RPBE": 0.64, "range": "0.04 eV, 6% of their mean size (0.04 eV without RPBE)", "signs": "agree"}, "rates": {"about": "By transition-state theory, at kT/h over the highest in free energy of the top and the two sides, with no tunnelling, diffusion or count of equivalent paths. Where two fragments meet, a constant is per site, and is to be multiplied by both coverages. The adsorbate's atoms vibrate harmonically on a rigid slab, with imaginary modes and those under 50 cm⁻¹ raised to that, which understates the entropy of what is loosely bound.", "°C": [200, 300, 400], "forward": {"rev-vdW-DF2_zero_point_change_to_the_top_eV": -0.12, "rev-vdW-DF2_prefactor_over_the_top_at_300_°C_per_s": "1.0e+13", "log10_rate_constant_per_s": {"rev-vdW-DF2": [2.1, 4.0, 5.4], "r²SCAN+rVV10": [1.2, 3.3, 4.8], "optB88-vdW": [1.6, 3.6, 5.1], "RPBE": [2.5, 4.4, 5.7], "range": [1.3, 1.1, 0.9], "range_without_RPBE": [0.9, 0.7, 0.6]}}, "backward": {"rev-vdW-DF2_zero_point_change_to_the_top_eV": -0.12, "rev-vdW-DF2_prefactor_over_the_top_at_300_°C_per_s": "3.3e+13", "log10_rate_constant_per_s": {"rev-vdW-DF2": [9.4, 10.2, 10.7], "r²SCAN+rVV10": [8.6, 9.5, 10.2], "optB88-vdW": [9.2, 10.0, 10.6], "RPBE": [9.8, 10.5, 11.0], "range": [1.2, 1.0, 0.8], "range_without_RPBE": [0.8, 0.7, 0.5]}}}, "in_rev-vdW-DF2": {"apart": {"Ta(CH3O)5(NH)*": "Ta to 4 Ta; O to 1 Ta (×3); N to 2 Ta", "Ta(CH3OH)(CH3O)4N*": "Ta to 4 Ta; O to 1 Ta (×3); N to 2 Ta"}, "along_the_path": {"before": {"eV_against_the_top_on_the_structures_mesh": -1.07, "parting_N27–H28_Å": 1.03, "forming_O26–H28_Å": 2.36, "bonded": "Ta to 4 Ta; O to 1 Ta (×3); N to 2 Ta"}, "top": {"eV_against_the_top_on_the_structures_mesh": 0.0, "parting_N27–H28_Å": 1.37, "forming_O26–H28_Å": 1.16, "bonded": "Ta to 4 Ta; O to 1 Ta (×3); N to 2 Ta"}, "after": {"eV_against_the_top_on_the_structures_mesh": -0.47, "parting_N27–H28_Å": 2.52, "forming_O26–H28_Å": 1.05, "bonded": "Ta to 4 Ta; O to 1 Ta (×3); N to 2 Ta"}}, "at_the_top": {"bonds_to_the_slab_Å": {"Ta1–Ta(s)": [3.1, 3.31, 3.32, 3.39], "O6–Ta(s)": [2.15], "O16–Ta(s)": [2.17], "O21–Ta(s)": [2.14], "N27–Ta(s)": [2.03, 2.11]}, "own_bonds_Å": {"Ta1–O6": 2.03, "C2–O6": 1.43, "Ta1–O11": 1.95, "C7–O11": 1.41, "Ta1–O16": 2.15, "C12–O16": 1.43, "Ta1–O21": 2.13, "C17–O21": 1.44, "Ta1–O26": 2.16, "C22–O26": 1.43, "Ta1–N27": 2.0, "Ta1–H28": 2.24, "O26–H28": 1.16}, "bader_charge_e": -1.48, "bader_charges_e": {"Ta1": 2.49, "C2": 0.46, "O6": -1.15, "C7": 0.52, "O11": -1.1, "C12": 0.46, "O16": -1.16, "C17": 0.45, "O21": -1.17, "C22": 0.49, "O26": -1.13, "N27": -1.5}, "work_function_eV": {"clean": 4.27, "with_it": 3.63}, "d_band_centre_of_the_bonded_atoms_when_clean_eV": 0.9, "largest_move_of_a_slab_atom_Å": 0.2, "wavenumbers_cm-1": "1142i 60 62 67 76 81 86 96 118 125 130 141 145 150 167 179 195 197 208 218 232 247 262 277 303 322 338 345 360 375 410 431 488 525 543 599 735 977 986 1012 1029 1066 1069 1121 1128 1130 1132 1136 1137 1145 1152 1152 1168 1387 1407 1409 1413 1418 1422 1426 1432 1434 1438 1444 1444 1449 1450 1458 1771 2903 2915 2920 2926 2927 2957 2973 2982 2991 2998 3001 3002 3010 3010 3027", "structure_Å": "Ta1 0.00 0.00 1.71; C2 -1.78 -2.54 2.33; H3 -1.36 -2.37 3.33; H4 -2.86 -2.34 2.34; H5 -1.61 -3.57 2.00; O6 -1.14 -1.65 1.41; C7 -0.36 0.51 4.75; H8 -1.36 0.52 5.21; H9 -0.06 1.55 4.52; H10 0.35 0.10 5.49; O11 -0.37 -0.30 3.60; C12 -3.08 0.76 2.24; H13 -2.85 0.43 3.26; H14 -3.62 -0.04 1.71; H15 -3.70 1.67 2.27; O16 -1.85 1.07 1.56; C17 1.53 -2.63 2.50; H18 1.18 -2.33 3.50; H19 0.88 -3.42 2.10; H20 2.56 -3.01 2.56; O21 1.52 -1.48 1.63; C22 2.73 1.21 3.08; H23 3.39 0.70 2.37; H24 2.64 0.59 3.99; H25 3.16 2.19 3.36; O26 1.43 1.40 2.52; N27 0.27 1.59 0.52; H28 1.17 1.90 1.51; Ta(s) 1.16 1.05 -1.22; Ta(s) -1.34 -1.38 -0.72; Ta(s) -1.60 2.01 -0.38; Ta(s) 2.02 -1.67 -0.45"}}, "run_times": ["a search for a fragment's poses with the learned potential PET-MAD (196 atoms): 5,079 s on 16 vCPUs (Intel Xeon).", "a search for a step's saddles with the learned potential PET-MAD (196 atoms): 7,435 s on 16 vCPUs (Intel Xeon).", "rev-vdW-DF2 search for a saddle and its ends in our DFT code, with the learned potential PET-MAD choosing the steps, 2 runs (196 atoms): 6,129 to 8,126 s each on 16 vCPUs (Intel Xeon).", "rev-vdW-DF2 relaxation of a slab in our DFT code (168 atoms): 202 s on 16 vCPUs (Intel Xeon).", "a run of our DFT code that needed more memory, 2 runs (168 to 196 atoms): 312 to 1,304 s each on 16 vCPUs (AMD EPYC, Intel Xeon).", "rev-vdW-DF2 single point on a slab in our DFT code, with a search for lower electronic states, 2 runs (168 to 196 atoms): 658 to 890 s each on 32 vCPUs (AMD EPYC).", "r²SCAN+rVV10 single point on a slab in our DFT code, with a search for lower electronic states, 2 runs (168 to 196 atoms): 888 to 1,000 s each on 16 vCPUs (Intel Xeon).", "optB88-vdW single point on a slab in our DFT code, with a search for lower electronic states, 2 runs (168 to 196 atoms): 229 to 496 s each on 16 vCPUs (AMD EPYC, Intel Xeon).", "RPBE single point on a slab in our DFT code, with a search for lower electronic states, 2 runs (168 to 196 atoms): 416 to 431 s each on 16 vCPUs (Intel Xeon).", "rev-vdW-DF2 single point on a slab in our DFT code, with a search for lower electronic states (168 atoms): 192 s on 16 vCPUs (AMD EPYC).", "searches for saddles and their ends with a learned potential, and not DFT (196 atoms): 43 s on one shared H100.", "rev-vdW-DF2 force constants of an adsorbate by finite differences in our DFT code, 5 runs (196 atoms): 4,011 to 11,755 s each on 16 vCPUs (AMD EPYC, Intel Xeon)."]}